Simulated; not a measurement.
{"formula": "SrLaSi3", "space_group": "Cmcm", "property": "Bader charges", "method": {"name": "r²SCAN, with Bader's analysis of the density", "program": "our DFT code", "known_error": "In our tests on over 100 crystals, our DFT code's and VASP's mean charges of an element differed by 0.01 e in the median, and by about 0.3 e at most, in perchlorates, where our DFT code's match a calculation with all the electrons."}, "notes": ["Sites are numbered by element in the order of the structure's list, and are given only where an element's atoms differ by 0.05 e or more.", "A Bader charge is not an oxidation state: in a salt it's usually smaller, and in an alloy it also counts how the atoms share the space.", "Our own script averages the atoms' charges, and gives any maximum of the density on a bond between two like atoms of a non-metal or metalloid to those atoms.", "Electrons between the atoms, as in an electride, count as an atom's unless the density has a maximum there."], "values": {"mean_charges_e": {"Sr": 1.25, "La": 1.38, "Si": -0.88}, "charges_of_unlike_sites_e": {"Si1": -1.12, "Si2": -0.72, "Si3": -0.8}, "mean_basin_volumes_Å3": {"Sr": 20.8, "La": 23.4, "Si": 25.0}}, "structure": {"cell": {"a": 4.61, "b": 25.581, "c": 4.042}, "sites": [["Sr", "4c", 0, 0.2011, 0.25], ["La", "4c", 0, 0.9319, 0.25], ["Si", "4c", 0, 0.3333, 0.25], ["Si", "4c", 0, 0.5224, 0.25], ["Si", "4c", 0, 0.6149, 0.25]], "relaxed_in": "r²SCAN", "starting_structure": "a calculated one from the Alexandria database"}, "ground_state": {"method": "r²SCAN", "program": "our DFT code", "energy_above_hull_meV_per_atom": 25, "magnetic_order": "none"}, "run_times": {"this_property": ["Our DFT code, r²SCAN single point with Bader charges (10 atoms, 384 k-points): 31 s on 4 vCPUs (AMD EPYC)."]}}